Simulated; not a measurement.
{"formula": "Rb2RhSe2", "space_group": "Immm", "property": "band gap", "method": {"name": "HSE06, without phonons or spin–orbit coupling", "program": "dft", "known_error": "In our one test on a magnet of a 4d or 5d metal HSE06's gap was about 2 eV wider than the measured one, and in 44 magnetic insulators of 3d metals it missed by 0.7 eV on average."}, "notes": ["Whether the gap is direct is judged in the zone of the magnetic cell, which is 4 times as large as the crystal's primitive cell and folds its bands.", "An atomic sphere holds only a third to three quarters of a 4d or 5d ion's spin.", "The remaining notes are on the crystal's structure and ground state.", "r²SCAN+rVV10 can choose the wrong magnetic order, or give one to a crystal that really has none."], "caution": "Some of these results are doubtful; see the notes after them.", "values": {"band_gap_eV": 1.36, "gap_type": "indirect", "least_direct_gap_eV": 1.45, "sizes_of_the_largest_moments_within_atomic_spheres_μB": {"Rh": 0.69}}, "structure": {"cell": {"a": 3.775, "b": 7.622, "c": 9.984}, "sites": [["Rb", "4i", 0, 0, 0.3094], ["Rh", "2b", 0, 0.5, 0.5], ["Se", "4g", 0, 0.2095, 0]], "relaxed_in": "r²SCAN+rVV10", "starting_structure": "a calculated one from the Alexandria database"}, "ground_state": {"method": "r²SCAN+rVV10", "program": "dft", "energy_above_hull_meV_per_atom": 52, "band_gap_eV": 0.3, "magnetic_order": "antiferromagnetic", "kind_of_order_is_decided_in_this_method": false}, "notes_on_the_results": {"notes": ["HSE06 can hold up moments and open a false gap in a compound of a 4d or 5d metal that is really a metal, as many ruthenates and molybdates are.", "The remaining notes are on the crystal's structure and ground state.", "The magnetic order is undecided, since the lowest states are too close to rank with confidence.", "The gap depends on the order: in r²SCAN+rVV10 and on the same k-points, another state, with a net moment of 1.0 μB per formula unit, has no gap.", "In its magnetic order, a distortion strains the crystal by up to 0.4% and shifts atoms by up to 0.01 Å, which is averaged out in the structure that is given.", "The ground state leaves out spin–orbit coupling, which is strong on Rh, and can change or remove the moments, and with them the order and any gap."]}, "run_times": {"this_property": ["HSE06 single point with band energies (20 atoms, 16 k-points, bands at 4 k-points, spin-polarised): 1.8 min on 16 vCPUs (Intel Xeon)."]}}